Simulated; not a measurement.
{"formula": "CuCo2(PO4)2", "space_group": "P-1", "property": "electric field gradients and quadrupole couplings", "method": {"name": "r²SCAN+U (U = 2.3 eV on Co)", "program": "dft", "known_error": "In our tests on 74 crystals, none a known magnet or with a U, 83 quadrupole couplings lay typically 10% from the measured ones, but small ones can be far off, and in four salts with nearly degenerate d orbitals Fe's Mössbauer splittings were mostly 1.6 to 3 times too large."}, "notes": ["The gradients are for atoms at rest. Vzz is the tensor's principal value of largest size. A coupling is the size of eQVzz/h, for the isotope's tabulated quadrupole moment Q (Stone, IAEA, INDC(NDS)-0833, 2021). A site's number counts its element's sites in the structure's order.", "The gradients are those of the magnetic state, whose order, uneven filling of the orbitals or slight distortion can give a site a gradient or an asymmetry that the structure's symmetry forbids. Where it makes a site's atoms differ, the largest is given. An NQR line leaves out the hyperfine field of that order, which would split it.", "The remaining notes are on the crystal's structure and ground state.", "r²SCAN+U can choose the wrong magnetic order, or give one to a crystal that really has none."], "caution": "Some of these results are doubtful; see the notes after them.", "structure": {"cell": {"a": 4.819, "b": 5.241, "c": 6.482, "alpha": 72.38, "beta": 86.6, "gamma": 68.45}, "sites": [["Cu", "1a", 0, 0, 0], ["Co", "2i", 0.289, 0.2486, 0.3171], ["P", "2i", 0.3608, 0.3522, 0.782], ["O", "2i", 0.1546, 0.6584, 0.6684], ["O", "2i", 0.2361, 0.2242, -0.0022], ["O", "2i", 0.3281, 0.6442, 0.1687], ["O", "2i", 0.3969, 0.1552, 0.638]], "relaxed_in": "r²SCAN+U (U = 2.3 eV on Co)", "starting_structure": "a calculated one from the Open Quantum Materials Database"}, "values": {"sites": {"Cu": {"Vzz_1e21_V_per_m2": -9.25, "asymmetry": 0.09, "Vzz_axis": "at 85° to its shortest bond (to O)", "isotope": "63Cu", "quadrupole_coupling_size_MHz": 49.2, "highest_NQR_line_MHz": 24.6}, "Co": {"Vzz_1e21_V_per_m2": -7.08, "asymmetry": 0.36, "isotope": "59Co", "quadrupole_coupling_size_MHz": 71.9, "highest_NQR_line_MHz": 15.2}, "P": {"Vzz_1e21_V_per_m2": -1.76, "asymmetry": 0.29}, "O1": {"Vzz_1e21_V_per_m2": 8.25, "asymmetry": 0.61, "isotope": "17O", "quadrupole_coupling_size_MHz": 5.11, "highest_NQR_line_MHz": 1.44}, "O2": {"Vzz_1e21_V_per_m2": -9.98, "asymmetry": 0.86, "isotope": "17O", "quadrupole_coupling_size_MHz": 6.18, "highest_NQR_line_MHz": 1.67}, "O3": {"Vzz_1e21_V_per_m2": -8.91, "asymmetry": 0.85, "isotope": "17O", "quadrupole_coupling_size_MHz": 5.51, "highest_NQR_line_MHz": 1.49}, "O4": {"Vzz_1e21_V_per_m2": 9.0, "asymmetry": 0.54, "isotope": "17O", "quadrupole_coupling_size_MHz": 5.57, "highest_NQR_line_MHz": 1.59}}}, "ground_state": {"method": "r²SCAN+U", "program": "dft", "energy_above_hull_meV_per_atom": 0, "magnetic_order": "antiferromagnetic", "kind_of_order_is_decided_in_this_method": false}, "notes_on_the_results": {"notes": ["By Löwdin's projections, Cu's d orbitals hold 9.28 electrons, and dxy + dx²−y² − (dxz + dyz)/2 − dz² is −0.61, with z along the axis of Vzz. These counts move charge from anions to cations, so they compare only between sites with like neighbours, and to about 0.03 electron. A positive imbalance makes Vzz more positive, but uneven p orbitals, which aren't counted, often outweigh it.", "Where the asymmetry is near 1, Vzz's sign and axis say little.", "The remaining notes are on the crystal's structure and ground state.", "The magnetic order is undecided, since the lowest states are too close to rank with confidence.", "The electrons with a U may settle in several states, and this is the lowest that a search found in this cell.", "The crystal has moments on Cu, which has no U, and in our tests on such compounds the gap in r²SCAN+U was typically a third of HSE06's."]}, "run_times": {"this_property": ["r²SCAN+U single point with electric field gradients (26 atoms, 176 k-points, spin-polarised): 64 s on 16 vCPUs (AMD EPYC).", "r²SCAN+U single point (26 atoms, 176 k-points, spin-polarised): 64 s on 16 vCPUs (AMD EPYC).", "Together these used 34 vCPU-minutes."]}}